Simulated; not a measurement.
{"formula": "SrCo2(PO4)2", "space_group": "P-1", "property": "surface energy and band edges", "of": {"face": "(0 1 0)", "termination": "O, with Co at 0.34 Å beneath it as cut"}, "method": {"name": "r²SCAN+U (U = 2.3 eV on Co) on a slab, with HSE06 for the band edges that are marked so", "program": "dft", "known_error": "Magnets with a gap are untested, and on ten faces of other crystals ionisation energies were on average 0.8 eV too low in r²SCAN and 0.4 eV off in HSE06, and up to 1.7 and 1.1 too low. No slab in those tests had a U."}, "notes": ["The slab was started in the crystal's magnetic order, and no other was tried at the face.", "The band edges are the crystal's own, and leave out the face's states in the gap.", "The moments are sizes, for each element's outermost atoms, however deep those lie. Each is within a sphere whose radius is about 0.4 of its atom's shortest bond, so a change in that bond at the face changes the value by that alone.", "The cut breaks 4.4 Co–O (1.97 Å) and 4.4 Sr–O (2.56 Å) bonds per nm², for the two new faces together.", "The slab is bare and stoichiometric. A learned potential (PET-OMat) chose its cut and starting positions, from which r²SCAN+U relaxed it, with its middle held. A reconstruction may have been missed.", "The remaining notes are on the crystal's structure and ground state.", "In our tests on oxides, the gap in r²SCAN with a U missed measured ones by 0.5 eV on average, and was about as often too wide as too narrow.", "r²SCAN+U can choose the wrong magnetic order, or give one to a crystal that really has none."], "caution": "Some of these results are doubtful; see the notes after them.", "values": {"surface_energy_J_per_m2": 0.53, "ionisation_energy_eV": 6.48, "electron_affinity_eV": 2.79, "ionisation_energy_hse06_eV": 7.03, "electron_affinity_hse06_eV": 2.22, "gap_at_face_eV": 3.2, "filled_surface_states_above_valence_top_eV": 0.35, "empty_surface_states_below_conduction_bottom_eV": 0.13, "tensile_surface_stress_averaged_over_directions_N_per_m": -0.2, "outer_atoms_move_out_from_slab_middle_A": {"O": -0.1}, "moment_within_spheres_of_topmost_atoms_μB": {"Co": 2.48}, "their_moment_within_spheres_in_the_crystal_μB": {"Co": 2.55}}, "structure": {"cell": {"a": 5.02, "b": 8.661, "c": 9.294, "alpha": 114.27, "beta": 102.92, "gamma": 92.97}, "sites": [["Sr", "2i", 0.225, 0.2336, 0.0531], ["Co", "2i", 0.1592, 0.4174, 0.706], ["Co", "2i", 0.3845, 0.1082, 0.4145], ["P", "2i", 0.106, 0.7805, 0.6894], ["P", "2i", 0.3066, 0.7081, 0.187], ["O", "2i", 0.0088, 0.3347, 0.8414], ["O", "2i", 0.0092, 0.6196, 0.7066], ["O", "2i", 0.0267, 0.9355, 0.8186], ["O", "2i", 0.0695, 0.2313, 0.4783], ["O", "2i", 0.3553, 0.7538, 0.0535], ["O", "2i", 0.4165, 0.7958, 0.6992], ["O", "2i", 0.423, 0.8662, 0.3588], ["O", "2i", 0.4406, 0.5568, 0.2007]], "relaxed_in": "r²SCAN+U (U = 2.3 eV on Co)", "starting_structure": "a calculated one from the Materials Project", "slab": {"atoms": 78, "thickness_A": 23.4, "surface_cell": {"a": 5.02, "b": 9.29, "gamma": 77.1}}}, "ground_state": {"method": "r²SCAN+U", "program": "dft", "energy_above_hull_meV_per_atom": 0, "magnetic_order": "ferrimagnetic"}, "notes_on_the_results": {"notes": ["In HSE06 the crystal and the slab may have their open shells in different states, so its band edges are less sure.", "In the slab's middle, the orbitals that have a U started from the crystal's own filling. Near its faces they went on from a thinner slab's, which had started from that too. The free atoms were slightly shaken. Some or all of the outer Co ions ended in another filling than the crystal's. The outer ions' other fillings weren't searched, and one may lie lower.", "The remaining notes are on the crystal's structure and ground state.", "Its opposed Co moments are equal, as in an antiferromagnet, and it counts as ferrimagnetic only because no symmetry relates their sites."]}, "run_times": {"this_property": ["The learned potential PET-OMat, first guess at the structure, which DFT may not use (26 atoms): 11 s on 4 vCPUs (Intel Xeon).", "The learned potential PET-OMat, screening and relaxations of candidate slabs, 4 runs: from 72 s (at most 96 atoms, 1 face) to 7.4 min (at most 96 atoms, 13 faces) on 16 vCPUs (Intel Xeon), summing to 16 min.", "r²SCAN+U relaxation in a fixed cell, 9 runs (spin-polarised): from 48 s (26 atoms, 36 k-points, 6 steps) to 7.2 min (130 atoms, 4 k-points, cell with vacuum, 6 steps) on 16 vCPUs (AMD EPYC), summing to 30 min.", "r²SCAN+U single point, 12 runs (spin-polarised): from 13 s (26 atoms, 36 k-points) to 4.4 min (130 atoms, 9 k-points, cell with vacuum) on 16 vCPUs (AMD EPYC), summing to 15 min.", "r²SCAN+U single point with band energies, 5 runs (spin-polarised): from 11 s (26 atoms, 16 k-points, bands at 1 k-point) to 11 min (130 atoms, 9 k-points, bands at 14 k-points, cell with vacuum) on 16 vCPUs (AMD EPYC), summing to 20 min.", "HSE06 single point with band energies (26 atoms, 16 k-points, bands at 3 k-points, spin-polarised): 69 s on 16 vCPUs (AMD EPYC).", "HSE06 single point, 2 runs (52 atoms, 6 k-points, spin-polarised, cell with vacuum): 75 to 97 min each on 16 vCPUs (AMD EPYC).", "HSE06 single point, unfinished (78 atoms, 4 k-points, spin-polarised, cell with vacuum): 5.0 h on 32 vCPUs (AMD EPYC).", "Together these used 228 vCPU-hours.", "These runs were for 3 cuts of its faces together."]}}